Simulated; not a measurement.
{"fragment": "Ir(cod)", "formula": "IrC8H12", "abbreviations": {"cod": "1,5-cyclooctadiene, C8H12"}, "face": "Ir(111)", "about": "Part of a network of reactions for the thermal atomic layer deposition of Ir on itself. The slab was cut from the crystal at rev-vdW-DF2's lattice (a = 3.859 Å), and is 11.1 Å thick, with its lowest 67% of atoms held. In rev-vdW-DF2's tests of this slab with Cl, CO and an adatom, a finer k-mesh than the energies' moved an energy of adsorption by up to 0.02 eV (1.0%), a wider cell (where the site was the same) by 0.05 eV (2.3%), and more held layers by 0.06 eV (2.9%), where the percentages are of those energies' mean size.", "method": "Plane-wave PAW DFT. rev-vdW-DF2 made the structures and vibrations, from starts that learned potentials proposed, and r²SCAN+rVV10, optB88-vdW and RPBE are single points on those structures. optB88-vdW is close kin to rev-vdW-DF2, so their agreement shows little, and RPBE has no dispersion, so it binds large fragments too weakly. A star marks what is adsorbed. Each fragment is alone in its cell on a clean face, where a film that grows is crowded and rough. Energies are electronic, with no zero-point energy unless they say so. The slab is Ir96, with its lowest 64 atoms held, in a cell of 1.03 nm² by 30 Å, with a dipole correction. Its k-mesh is 2×2 shifted for structures and 3×3 shifted for energies, which are extrapolated from a Gaussian smearing of 0.2 eV. Each energy had a search for lower electronic states. rev-vdW-DF2's also tested for a magnet, and the other methods have spin only where it found one. Free molecules and solids were relaxed in rev-vdW-DF2 too, in cells and meshes of their own, and each method has one cutoff for them and the slab. Atoms count as bonded within 1.22 times the sum of their covalent radii plus 0.1 Å, and hollows of different stacking aren't told apart. Wavenumbers are with the slab held still, so by the reduced mass the stretch of a bond to one of its atoms is too low, by up to about half where that atom is much the lighter.", "search": "The learned potential PET-MAD relaxed 64 starts, which were made by docking it at random sites. It then tried 32 changes to the lowest. Another learned potential relaxed 96 more starts. DFT relaxed 5 of the proposed structures.", "known_errors": ["Against 9 binding energies of H, O and small molecules on Ru, Rh and Ir, derived from measurements, the mean absolute error was 0.33 eV (29% of the mean size) in rev-vdW-DF2, 0.49 (43%) in r²SCAN+rVV10, 0.33 (29%) in optB88-vdW and 0.29 (25%) in RPBE. In rev-vdW-DF2, all of them were too strong. RPBE's error is mostly that of NH₃ and two alkanes, which it binds too weakly or not at all. In rev-vdW-DF2, 7 differences between them of over 0.2 eV (0.61 on average) were 25% off, and 100% had the right sign. So rev-vdW-DF2 missed our pass mark (0.2 eV and 25%, with differences under 50% off and 85% right in sign). Trends between faces are barely tested. No measured case had a halogen, a precursor or a large ligand, or was on Mo or a compound.", "In all 26 whole reactions that were checked against tabulated enthalpies (of metal halides, carbonyls and RuO₄), all four methods put the way from the gaseous precursor to the film too far uphill, by a mean 1.6 to 1.9 eV a molecule (47% to 57% of the mean size). Their spread doesn't show this error, and how it's shared among the steps is unknown.", "A random 75 early fragments were searched again, about three times as hard and from another seed. In rev-vdW-DF2 that found a state over 0.1 eV lower (3% of a mean formation energy) in 6 of them, by at most 0.8 eV. The larger ones among them had had about 50 to 65 starts on PET-MAD, where later ones have 112."], "first_starts_that_became_something_else_on_PET-MAD": {"Ir([CH]1[CH2][CH2][CH]2[CH][CH2][CH2][CH]12)*": 3, "IrH(cyclo[CH2CH2CHCHCH2CHCHCH])*": 1, "Ir(cyclo[CCH2CH2CHCHCH2CH2CH])* + H*": 1, "IrH2(cyclo[CH2CHCHCHCH2CHCHCH])*": 1}, "formation_energy_eV": {"reaction": "Ir(solid) + 8 CH4(g) → Ir(cod)* + 10 H2(g)", "rev-vdW-DF2": 6.56, "r²SCAN+rVV10": 7.26, "optB88-vdW": 6.45, "RPBE": 8.86, "range": "2.41 eV, 33% of their mean size (0.81 eV without RPBE)", "signs": "agree"}, "in_rev-vdW-DF2": {"bonded": "Ir to 3 Ir", "bonds_to_the_slab_Å": {"Ir1–Ir(s)": [2.56, 2.56, 2.67]}, "own_bonds_Å": {"Ir1–C2": 2.2, "Ir1–C4": 2.17, "C2–C4": 1.42, "C4–C6": 1.51, "C6–C9": 1.54, "Ir1–C12": 2.17, "C9–C12": 1.52, "Ir1–C14": 2.18, "C12–C14": 1.42, "C14–C16": 1.51, "C2–C19": 1.52, "C16–C19": 1.54}, "bader_charge_e": 0.29, "bader_charges_e": {"Ir1": 0.28, "C2": -0.08, "C4": -0.09, "C6": 0.05, "C9": 0.05, "C12": -0.1, "C14": -0.08, "C16": 0.05, "C19": 0.05}, "work_function_eV": {"clean": 5.75, "with_it": 4.53}, "d_band_centre_of_the_bonded_atoms_when_clean_eV": -2.13, "largest_move_of_a_slab_atom_Å": 0.11, "wavenumbers_cm-1": "36 50 55 71 82 112 164 176 239 243 299 331 372 435 457 489 540 664 675 767 777 811 813 841 855 874 939 958 968 976 989 1053 1070 1138 1154 1166 1197 1209 1218 1278 1284 1313 1318 1342 1347 1406 1420 1436 1439 1444 1464 2899 2902 2932 2937 2950 2955 2957 2961 2985 2993 3007 3017", "poses_and_their_eV_above_it_on_the_structures_mesh": [["Ir to 3 Ir", 0.0], ["Ir to 3 Ir", 0.04], ["Ir to 3 Ir; C to 1 Ir", 0.48]], "structure_Å": "Ir1 0.00 0.00 2.05; C2 -1.65 0.62 3.35; H3 -2.40 1.08 2.69; C4 -0.50 1.41 3.61; H5 -0.48 2.41 3.17; C6 0.42 1.23 4.80; H7 1.35 1.78 4.58; H8 -0.02 1.69 5.70; C9 0.77 -0.25 5.06; H10 1.74 -0.31 5.56; H11 0.04 -0.71 5.74; C12 0.83 -1.05 3.76; H13 1.83 -1.37 3.45; C14 -0.26 -1.81 3.25; H15 0.00 -2.67 2.61; C16 -1.64 -1.87 3.84; H17 -1.66 -2.57 4.69; H18 -2.30 -2.30 3.07; C19 -2.18 -0.48 4.24; H20 -1.94 -0.26 5.29; H21 -3.28 -0.49 4.18; Ir(s) -1.53 -0.87 0.04; Ir(s) 1.30 -0.92 0.05; Ir(s) -0.16 1.59 0.04"}, "run_times": ["a search for a fragment's poses with the learned potential PET-MAD (117 atoms): 300 s on 16 vCPUs (AMD EPYC).", "relaxations with a learned potential, and not DFT (117 atoms): 17 s on one shared H100.", "rev-vdW-DF2 relaxation of a slab, 6 runs (96 to 117 atoms): 58 to 352 s each on 16 vCPUs (AMD EPYC).", "rev-vdW-DF2 single point on a slab, with a search for lower electronic states, 3 runs (96 to 117 atoms): 37 to 465 s each on 16 vCPUs (AMD EPYC).", "r²SCAN+rVV10 single point on a slab, with a search for lower electronic states, 2 runs (96 to 117 atoms): 268 to 276 s each on 16 vCPUs (AMD EPYC).", "optB88-vdW single point on a slab, with a search for lower electronic states, 2 runs (96 to 117 atoms): 70 to 92 s each on 16 vCPUs (AMD EPYC).", "RPBE single point on a slab, with a search for lower electronic states, 2 runs (96 to 117 atoms): 52 to 63 s each on 16 vCPUs (AMD EPYC).", "rev-vdW-DF2 force constants of an adsorbate by finite differences in the DFT code, 4 runs (117 atoms): 628 to 812 s each on 16 vCPUs (AMD EPYC)."]}